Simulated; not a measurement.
{"formula": "Sc2O2Se", "space_group": "P6_3/mmc", "property": "Seebeck coefficient against doping and temperature", "of": {"carriers": "holes"}, "method": {"name": "Boltzmann equation at a constant relaxation time, on r²SCAN's bands with spin–orbit coupling", "program": "The DFT code and BoltzTraP2 26.3.1", "known_error": "In our only tests with gaps over 1 eV in r²SCAN, on three oxides and TiCoSb, whose gaps reach 2.2 eV, it fell short of all 14 measured coefficients, typically by a third. Our checks add no k-points between the lines that a note describes, so a value can occasionally be off by several times what they show, above all where many bands cross near an edge, as in a supercell."}, "notes": ["Each mass is that of one parabolic band with as many holes and the same conductivity or Seebeck coefficient.", "While one sign of carrier conducts, the coefficient depends on how the relaxation time changes with energy, and not on its length. The second set of values has scattering in proportion to the density of states, which in doped crystals missed measurements by more, nearly always falling short, and sometimes had the wrong sign.", "Doping only moves the Fermi level in the static crystal's bands, which is crude at 10²¹ per cm³. Phonon drag and polarons are left out, and whether the crystal can be so doped or so heated isn't calculated.", "The remaining notes are on the crystal's structure and ground state.", "The gap in r²SCAN is typically 20 to 30% too narrow, by our tests."], "caution": "Some of these results are doubtful; see the notes after them.", "structure": {"cell": {"a": 3.581, "c": 12.879}, "sites": [["Sc", "4f", "1/3", "2/3", 0.1022], ["O", "4f", "1/3", "2/3", 0.5633], ["Se", "2b", 0, 0, 0.25]], "relaxed_in": "r²SCAN", "starting_structure": "a calculated one, made by putting other elements into a structure from the Materials Project or the Crystallography Open Database and relaxing it with the learned potential PET-OMat"}, "values": {"net_doping_per_cm3": [1e+18, 1e+19, 1e+20, 1e+21], "seebeck_coefficient_microvolt_per_K": {"300 K": [458, 266, 108, 40], "600 K": [563, 366, 185, 75], "900 K": [628, 432, 243, 104]}, "seebeck_coefficient_with_scattering_by_density_of_states_microvolt_per_K": {"300 K": [399, 207, 56, 15], "600 K": [493, 297, 121, 36], "900 K": [554, 357, 172, 58]}, "seebeck_coefficient_by_axis_microvolt_per_K": {"a": {"300 K": [459, 266, 110, 41], "600 K": [565, 368, 187, 75], "900 K": [630, 433, 245, 104]}, "c": {"300 K": [445, 250, 79, null], "600 K": [527, 330, 145, null], "900 K": [578, 386, 198, null]}}, "conductivity_over_relaxation_time_1e18_per_ohm_m_s": {"300 K": [0.049, 0.48, 4.3, 29], "600 K": [0.042, 0.41, 3.9, 30], "900 K": [0.037, 0.37, 3.5, 29]}, "conductivity_over_relaxation_time_by_axis_1e18_per_ohm_m_s": {"a": {"300 K": [0.069, 0.68, 6.1, 43], "600 K": [0.06, 0.59, 5.5, 43], "900 K": [0.053, 0.53, 5.1, 43]}, "c": {"300 K": [0.0085, 0.083, 0.63, null], "600 K": [0.0059, 0.058, 0.48, null], "900 K": [0.0044, 0.043, 0.38, null]}}, "undoped_seebeck_coefficient_microvolt_per_K": {"600 K": 119, "900 K": 54}, "undoped_seebeck_coefficient_with_scattering_by_density_of_states_microvolt_per_K": {"600 K": 475, "900 K": 267}, "undoped_seebeck_coefficient_by_axis_microvolt_per_K": {"a": {"600 K": 260, "900 K": 156}, "c": {"600 K": -828, "900 K": -662}}, "undoped_conductivity_over_relaxation_time_1e18_per_ohm_m_s": {"600 K": 1.2e-05, "900 K": 0.0017}, "undoped_conductivity_over_relaxation_time_by_axis_1e18_per_ohm_m_s": {"a": {"600 K": 1.6e-05, "900 K": 0.0023}, "c": {"600 K": 4.7e-06, "900 K": 0.00064}}, "undoped_carriers_of_each_sign_per_cm3": {"600 K": 160000000000000.0, "900 K": 2.5e+16}, "fermi_level_below_the_valence_band_top_eV": {"300 K": [-0.07, -0.01, 0.09, 0.33], "600 K": [-0.21, -0.09, 0.06, 0.32], "900 K": [-0.37, -0.19, 0.01, 0.31]}, "conductivity_mass_in_electron_masses": {"300 K": [0.58, 0.59, 0.66, 0.96], "600 K": [0.68, 0.68, 0.73, 0.95], "900 K": [0.76, 0.77, 0.8, 0.96]}, "seebeck_mass_in_electron_masses": {"300 K": [0.76, 0.77, 0.85, 1.4], "600 K": [0.86, 0.86, 0.91, 1.3], "900 K": [0.95, 0.96, 0.99, 1.3]}, "highest_power_factor_over_relaxation_time_1e10_W_per_m_K2_s": {"300 K": 5.0, "600 K": 16, "900 K": 32}, "doping_at_that_power_factor_per_cm3": {"300 K": 8e+19, "600 K": 1e+21, "900 K": 1e+21}, "seebeck_coefficient_at_that_power_factor_microvolt_per_K": {"300 K": 120, "600 K": 75, "900 K": 104}, "with_a_coefficient_of_at_least_100_microvolt_per_K": {"highest_power_factor_over_relaxation_time_1e10_W_per_m_K2_s": {"600 K": 14}, "doping_at_that_power_factor_per_cm3": {"600 K": 4e+20}, "seebeck_coefficient_at_that_power_factor_microvolt_per_K": {"600 K": 101}}, "gap_of_these_bands_eV": 1.35}, "ground_state": {"method": "r²SCAN", "program": "dft", "energy_above_hull_meV_per_atom": 0, "magnetic_order": "none"}, "notes_on_the_results": {"notes": ["The bands have a gap of 1.35 eV, against a gap of 1.48 eV without spin–orbit coupling.", "The sums count the calculated bands' states within 1.2 eV of the band edges, with BoltzTraP2's limit on the Fermi function's argument (fd._FD_XMAX) set to 60. For the second set, our script finds the mean squared velocity at each energy in bins of 0.005 meV, on up to eight randomly shifted k-meshes.", "BoltzTraP2 interpolated the bands from 173 k-points that symmetry leaves distinct, and misses further points near the edges by about 1 meV. The crystal's lattice planes lie up to 12.9 Å apart, so each k-point near a band edge was put on a line of 12 across the zone, at right angles to those planes. As a check, the sums were repeated with lines of half as many, and with a Fourier series that is smoother from one line to the next, each time with other random shifts. That changes the given tables of Seebeck coefficients and conductivities by 4% or less, with a coefficient's size taken as at least 86 μV/K and at most 500. Any that it changes by over 5%, or doesn't give, is null, as is an axis's coefficient wherever its conductivity is. So is any mass or power factor that rests on one, or itself changes by over 10%, or whose best doping isn't settled.", "The undoped values hang on the gap, and the coefficient above all on the assumption that electrons and holes have the same relaxation time. At 600 and 900 K they hold only for a perfect crystal, since a real one's defects can outnumber so few carriers. At 300 K so few carriers cross the gap that they aren't given.", "The values without an axis are for grains of all orientations side by side. It can conduct under 5% as well along c as it does at best, so the coefficient there is of little use, and a few carriers of the other sign can set it.", "The highest power factor is sought among the dopings of 10¹⁷ to 10²¹ per cm³ that give the coefficient the carriers' own sign, and leave the Fermi level within 0.5 eV of the gap. At 600 and 900 K it is still rising at one of those limits. At 600 K its coefficient is under 100 μV/K in size, so the carriers' own conduction of heat would leave a poor thermoelectric."]}, "run_times": {"this_property": ["r²SCAN+SOC single point with band energies, 3 runs (10 atoms, 98 k-points): from 6 s (bands at 17 k-points) to 13 s (bands at 72 k-points) on 16 vCPUs (Intel Xeon), summing to 29 s.", "r²SCAN+SOC single point with band energies (10 atoms, 98 k-points, bands at 98 k-points): 1.8 min on 4 vCPUs (Intel Xeon).", "BoltzTraP2, band interpolation and Boltzmann transport, 3 runs (10 atoms, 10 bands): from 17 s (173 irreducible k-points) to 22 s (122 irreducible k-points) on 4 vCPUs (AMD EPYC), summing to 58 s.", "Together these used 19 vCPU-minutes."]}}